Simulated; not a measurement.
{"formula": "Ag4AuGa", "space_group": "Amm2", "property": "optical response and colour of a metal", "method": {"name": "r²SCAN", "program": "dft", "known_error": "In our tests on 21 metals, its reflectance near 633 nm missed the measured one by 4 percentage points in the median, but by 19 to 28 in copper, TiN and AuAl₂, and in an earlier test by 38 in VN."}, "notes": ["The spectrum is that of independent particles, without local fields or spin–orbit coupling. The free electrons' damping isn't calculated, but taken as 0.1 eV. The transitions between bands are smeared by 0.1 eV, and their lifetimes, which would smooth peaks and dips, are left out.", "A reflectance is a flat surface's at normal incidence, and the colour is that of its mirror reflection in daylight. They and ε are means over polarisations. The film is free-standing and has that mean ε, and the sunlight is AM1.5G. The sphere is far smaller than the wavelength, and a value for a range is a mean over photon energy.", "r²SCAN puts the filled d bands of Ag too high, so any transitions from them begin too low, in a true metal by some tenths of an eV.", "The lowest plasmon is taken as the first energy at which ε₁ rises through zero with an ε₂ under 2, or under 5 if that zero is sharp."], "values": {"unscreened_plasma_energy_of_free_electrons_eV": 6.65, "least_unscreened_plasma_energy_over_polarisations_eV": 5.77, "polarisation_of_plasmon_and_onset": "along a", "lowest_plasmon_eV": null, "interband_onset_eV": null, "reflectance_percent": {"450 nm": 75, "550 nm": 81, "633 nm": 83, "650 nm": 84}, "permittivity_at_633_nm": {"ε1": -21, "ε2": 10}, "interband_ε2": {"0.5 eV": 73, "0.75 eV": 106, "1 eV": 69, "1.25 eV": 32, "1.5 eV": 19, "2 eV": 9.5, "3 eV": 4.0, "5 eV": 4.5}, "plasmonic_quality_−ε1/ε2_at_633_nm": 2.0, "colour_CIELAB": {"L*": 92, "a*": 0, "b*": 4, "C*": 4}, "sunlight_absorbed_by_an_opaque_piece_percent": 18, "daylight_through_a_10_nm_film_percent": 32, "width_of_hyperbolic_range_eV": 0.0, "absorption_of_a_small_sphere_in_water_um2_per_um3": {"400 to 700 nm": 21, "700 to 1350 nm": 1.8}, "mean_interband_ε2_from_800_to_2500_nm": 61}, "structure": {"cell": {"a": 4.717, "b": 2.917, "c": 14.918}, "sites": [["Ag", "2a", 0, 0, 0], ["Ag", "2a", 0, 0, 0.3365], ["Ag", "2b", 0.5, 0, 0.1107], ["Ag", "2b", 0.5, 0, 0.7831], ["Au", "2a", 0, 0, 0.6695], ["Ga", "2b", 0.5, 0, 0.4456]], "relaxed_in": "r²SCAN", "starting_structure": "a calculated one from the Alexandria database"}, "ground_state": {"method": "r²SCAN", "program": "dft", "energy_above_hull_meV_per_atom": 55, "magnetic_order": "none"}, "notes_on_the_results": {"notes": ["The free electrons' plasma energy is 6.65 eV (7.3 along a, 6.8 along b and 5.8 along c). The plasmon is given for light polarised along a, where the crystal conducts best. That polarisation's ε₁ first rises through zero at 7.60 eV, but with an ε₂ of 2.4 that is too damped to count as a plasmon. With such a loss a zero counts only if its width is under a fifth of its energy, and this one's width is 5.29 eV. That polarisation has no plasmon up to 23 eV.", "Up to 8 eV, the mean ε₂ of the transitions between bands has a local peak of 107 at 0.7 eV. For light polarised along a, the ε₂ of the transitions between bands is already over 1 at 0.3 eV, the lowest energy that is looked at, so no onset is given.", "At 633 nm, by axis, ε is −18 + 14i along a, −24 + 6.5i along b and −20 + 11i along c. Depending on the polarisation, it reflects 76% along a, 90% along b and 83% along c, a contrast of 14 points.", "The absorption of a small sphere of it in water has no strong, clear peak between 0.5 and 5 eV, but rises to 95 μm² per μm³ by 5 eV. The sphere's plasmon needs ε₁ near −3.5 and a small ε₂.", "From 6.92 eV to 7.59 eV, ε₁ is negative for one polarisation and positive for another. But to count as hyperbolic it has to be larger in size than ε₂ in both, and no such range is 0.05 eV wide. Within that stretch it comes nearest at 7.22 eV, where ε is −0.20 + 2.6i along a, 0.20 + 2.5i along b and −0.21 + 2.7i along c."]}, "run_times": {"this_property": ["r²SCAN single point with independent-particle optics (6 atoms, 540 k-points, 270-point k-mesh for the optics, 87 bands, k·p interpolation between the k-points): 62 s on 4 vCPUs (Intel Xeon)."]}}